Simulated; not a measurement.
{"formula": "Sc5Ga3", "space_group": "C2/m", "property": "relaxed structure and formation energy", "method": {"name": "r²SCAN", "program": "dft", "known_error": "On alloys and other crystals with few anions or none in our tests, it missed measured formation enthalpies by 0.05 eV per atom and volumes by 1.5% on average. Its competing phases and elements may have used one too. Put on one zero, their energies agreed within 0.13 meV per atom in nine of ten, but about one magnetic run in fifty ended in another state."}, "notes": ["A learned potential took the relaxation's first steps, and DFT finished it. No distortion of lower symmetry was looked for, except any that an order of spins or orbitals brings, so the crystal may be unstable against one.", "The hull is built from a list of measured and predicted phases of these elements, in the same method. Most of those were relaxed by a learned potential and then loosely by DFT, which in a few left the potential's cell as it was.", "In our tests the cohesive energies of 22 transition metals missed by 0.4 eV per atom on average, and a compound carries its elements' errors in proportion.", "The states at the Fermi level are averaged over about 0.1 eV.", "A label such as Sc1 counts that element's sites, in the structure's order."], "caution": "Some of these results are doubtful; see the notes after them.", "structure": {"cell": {"a": 8.053, "b": 13.935, "c": 5.958, "beta": 91.52}, "sites": [["Sc", "4g", 0, 0.1499, 0], ["Sc", "4h", 0, 0.1825, 0.5], ["Sc", "4i", 0.2667, 0, 0.2634], ["Sc", "8j", 0.1236, 0.3798, 0.2415], ["Ga", "4i", 0.0943, 0, 0.6961], ["Ga", "8j", 0.2, 0.2989, 0.783]], "relaxed_in": "r²SCAN", "before_relaxation": {"source": "a calculated one from the Materials Project", "space_group": "C2/m", "cell": {"a": 8.066, "b": 13.963, "c": 5.961, "beta": 91.56}, "sites": [["Sc", "4g", 0, 0.1502, 0], ["Sc", "4h", 0, 0.1823, 0.5], ["Sc", "4i", 0.2664, 0, 0.2619], ["Sc", "8j", 0.1232, 0.3797, 0.2426], ["Ga", "4i", 0.0946, 0, 0.6953], ["Ga", "8j", 0.2003, 0.2988, 0.7835]]}}, "values": {"formation_energy_eV_per_atom": -0.596, "energy_above_hull_meV_per_atom": 9, "cohesive_energy_eV_per_atom": 4.18, "band_gap_eV": 0.0, "states_at_fermi_level_per_eV_per_atom": 0.8, "unenhanced_sommerfeld_coefficient_mJ_per_K2_per_mol_of_atoms": 1.88, "density_g_per_cm3": 4.31, "volume_Å3_per_atom": 20.88, "magnetic_order": "ferromagnetic", "kind_of_order_is_decided_in_this_method": false, "net_moment_μB_per_formula_unit": 0.29, "dimensions_of_bonding": 3, "is_polar": false, "nearest_neighbours_Å": {"Ga–Ga": 2.75, "Sc–Ga": 2.8}, "neighbours": {"Sc1": "6 Ga (2 at 2.80, 2 at 2.88 and 2 at 2.95 Å) and 8 Sc at 3.01 to 3.64 Å", "Sc2": "6 Ga (2 at 2.81, 2 at 2.89 and 2 at 2.99 Å) and 8 Sc at 3.01 to 3.64 Å", "Sc3": "5 Ga (4 at 2.83 to 2.96 and 1 at 3.62 Å) and 10 Sc at 3.33 to 3.64 Å", "Sc4": "5 Ga (4 at 2.84 to 3.03 and 1 at 3.46 Å) and 10 Sc at 3.32 to 3.71 Å", "Ga1": "1 Ga at 2.75 Å and 9 Sc (8 at 2.84 to 2.96 and 1 at 3.62 Å)", "Ga2": "9 Sc (8 at 2.80 to 3.03 and 1 at 3.46 Å) and 1 Ga at 3.01 Å"}, "lowest_mixture_of_other_formulas": [{"formula": "Sc3Ga2", "space_group": "I4/mcm", "share_of_atoms": 0.625, "formation_energy_eV_per_atom": -0.643, "structure_is_from": "the Materials Project"}, {"formula": "Sc2Ga", "space_group": "P6_3/mmc", "share_of_atoms": 0.375, "formation_energy_eV_per_atom": -0.543, "structure_is_by_analogy": true}], "energy_above_that_mixture_meV_per_atom": 9}, "measured": ["Measured on Sc5Ga3 (P63/mcm): formation enthalpy -475.2 kJ/mol (powder, 298 K, direct synthesis calorimetry).", "Measured on Sc5Ga3 (P63/mcm): formation enthalpy -475 kJ/mol (give or take 0.021, by high-temperature direct synthesis calorimetry)."], "notes_on_the_results": {"notes": ["Its moments are too faint for the states to be ranked, so the kind of order isn't decided.", "The formation energy is relative to hcp Sc (ferromagnetic in r²SCAN, unlike the real metal; the moments lower it by about 40 meV per atom) and α-Ga.", "Another structure of this formula, one from the Materials Project in space group P6_3/mcm, lies 10 meV per atom above the crystal.", "The relaxed crystal is itself among the listed phases, one from the Materials Project, and the Materials Project or the COD lists a sample in its space group.", "DFT often gives a metal weak moments that the real one lacks, so this one's may not be real."]}, "run_times": {"relaxation_and_ground_state": ["r²SCAN single point (16 atoms, 36 k-points, spin-polarised): 35 s on 4 vCPUs (AMD EPYC).", "r²SCAN single point, 11 runs: from 11 s (16 atoms, 160 k-points, light settings) to 86 s (16 atoms, 160 k-points, spin-polarised, light settings) on 16 vCPUs (AMD EPYC), summing to 7.8 min.", "r²SCAN relaxation (16 atoms, 120 k-points, spin-polarised, 6 steps): 54 s on 16 vCPUs (AMD EPYC).", "r²SCAN single point with band energies (16 atoms, 288 k-points, bands at 186 k-points, spin-polarised): 74 s on 16 vCPUs (AMD EPYC).", "Together these used 2.7 vCPU-hours."]}}